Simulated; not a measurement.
{"formula": "PtZn4", "space_group": "Im-3m", "property": "Bader charges", "method": {"name": "r²SCAN, with Bader's analysis of the density", "program": "our DFT code", "known_error": "In our tests on over 100 crystals, our DFT code's and VASP's mean charges of an element differed by 0.01 e in the median, and by about 0.3 e at most, in perchlorates, where our DFT code's match a calculation with all the electrons."}, "notes": ["A Bader charge is not an oxidation state: in a salt it's usually smaller, and in an alloy it also counts how the atoms share the space.", "Our own script averages the atoms' charges, and gives any maximum of the density on a bond between two like atoms of a non-metal or metalloid to those atoms.", "Electrons between the atoms, as in an electride, count as an atom's unless the density has a maximum there.", "The values leave out spin–orbit coupling.", "The remaining notes are on the crystal's structure and ground state.", "Another structure of this formula, one from Alexandria in space group I4/m, lies 46 meV per atom below the crystal."], "caution": "The crystal's structure or ground state is in some doubt; see the notes after the results.", "values": {"mean_charges_e": {"Pt": -1.36, "Zn": 0.34}, "mean_basin_volumes_Å3": {"Pt": 23.8, "Zn": 17.4}}, "structure": {"cell": {"a": 5.718}, "sites": [["Pt", "2a", 0, 0, 0], ["Zn", "8c", 0.25, 0.25, 0.25]], "relaxed_in": "r²SCAN", "starting_structure": "a calculated one from the Alexandria database"}, "ground_state": {"method": "r²SCAN", "program": "our DFT code", "energy_above_hull_meV_per_atom": 70, "magnetic_order": "none"}, "notes_on_the_results": {"notes": ["The remaining notes are on the crystal's structure and ground state.", "The ground state's bands, in r²SCAN, touch or overlap only slightly, and that functional can close a real gap."]}, "run_times": {"this_property": ["Our DFT code, r²SCAN single point with Bader charges (5 atoms, 10×10×10 k-mesh): 21 s on 4 vCPUs (Intel Xeon)."]}}